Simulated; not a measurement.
{"formula": "Ce2Rh2Ga", "space_group": "C2/c", "property": "electric field gradients and quadrupole couplings", "method": {"name": "r²SCAN", "program": "dft", "known_error": "In our tests on 74 crystals, none a known magnet or with a U, 83 quadrupole couplings lay typically 10% from the measured ones, but small ones can be far off, and in four salts with nearly degenerate d orbitals Fe's Mössbauer splittings were mostly 1.6 to 3 times too large."}, "notes": ["The gradients are for atoms at rest. Vzz is the tensor's principal value of largest size. A coupling is the size of eQVzz/h, for the isotope's tabulated quadrupole moment Q (Stone, IAEA, INDC(NDS)-0833, 2021).", "Spin–orbit coupling is left out, which can move the gradients at and beside Ce. In our tests it moved some heavy elements' by next to nothing, and Bi's in Bi₂Se₃ by over half.", "The gradients are those of the magnetic state, whose order, uneven filling of the orbitals or slight distortion can give a site a gradient or an asymmetry that the structure's symmetry forbids. Where it makes a site's atoms differ, the largest is given. An NQR line leaves out the hyperfine field of that order, which would split it.", "The remaining notes are on the crystal's structure and ground state.", "r²SCAN leaves the 4f electron of trivalent Ce at the Fermi level, which can make an insulator a metal. A partly filled 4f shell has several states in r²SCAN, and a calculation can end in one that is up to 0.1 eV per atom above the lowest.", "r²SCAN can give a metal moments that are too large, or that the real one lacks, and can choose the wrong order."], "caution": "Some of these results are doubtful; see the notes after them.", "values": {"sites": {"Ce": {"Vzz_1e21_V_per_m2": null}, "Rh": {"Vzz_1e21_V_per_m2": 19.0, "asymmetry": 0.35}, "Ga": {"Vzz_1e21_V_per_m2": -4.84, "asymmetry": 0.01, "Vzz_axis": "towards a neighbouring Rh", "isotope": "69Ga", "quadrupole_coupling_size_MHz": 20.0, "highest_NQR_line_MHz": 10.0}}}, "structure": {"cell": {"a": 10.109, "b": 5.401, "c": 7.979, "beta": 106.43}, "sites": [["Ce", "8f", 0.1464, 0.1639, 0.1467], ["Rh", "8f", 0.1309, 0.3627, 0.5149], ["Ga", "4e", 0, 0.6487, 0.25]], "relaxed_in": "r²SCAN", "starting_structure": "a calculated one from the Open Quantum Materials Database"}, "ground_state": {"method": "r²SCAN", "program": "dft", "energy_above_hull_meV_per_atom": 23, "magnetic_order": "ferromagnetic", "kind_of_order_is_decided_in_this_method": false}, "notes_on_the_results": {"notes": ["In 10²¹ V/m², Vzz comes out as −8.17 (asymmetry 0.79) at Ce. That isn't given as a value, since the f shell may be partly filled, and this calculation can't be relied on for which of its orbitals are filled.", "By Löwdin's projections, Ga's p orbital along the axis of Vzz holds 0.79 electrons, and the two across it 0.75 each on average. These counts move charge from anions to cations, so they compare only between sites with like neighbours, and to about 0.03 electron. In our tests an imbalance of under 0.2 electron followed the gradient poorly.", "At Rh, a coarser mesh of k-points may change the gradient by up to a quarter, or by 0.04 × 10²¹ V/m² where it is small.", "The remaining notes are on the crystal's structure and ground state.", "The magnetic order is undecided, since the lowest states are too close to rank with confidence."]}, "run_times": {"this_property": ["r²SCAN single point with electric field gradients, 2 runs (10 atoms, spin-polarised): 8.1 min (1,008 k-points) and 13 min (1,920 k-points) on 16 vCPUs (AMD EPYC).", "r²SCAN single point (10 atoms, 400 k-points, spin-polarised): 6.6 min on 16 vCPUs (AMD EPYC).", "Together these used 7.4 vCPU-hours."]}}